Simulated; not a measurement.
{"formula": "Sc6NiBi2", "space_group": "P-62m", "property": "relaxed structure and formation energy", "method": {"name": "r²SCAN", "program": "our DFT code", "known_error": "On magnetic metals in our tests, it missed measured formation enthalpies by 0.08 eV per atom and volumes by 2% on average. Its competing phases and elements may have used any of our builds. Put on one zero, their energies agreed within 0.13 meV per atom in nine of ten, but about one magnetic run in fifty ended in another state."}, "notes": ["A learned potential took the relaxation's first steps, and DFT finished it. No distortion of lower symmetry was looked for, except any that an order of spins or orbitals brings, so the crystal may be unstable against one.", "The values with spin–orbit coupling rest on a further run, with no atom moved and the spins started along c. All the others leave it out. In our tests on six compounds, our DFT code and VASP differed by 0.01 eV per atom on average in the coupling's effect on the formation energy.", "The hull is built from a list of measured and predicted phases of these elements, in the same method. Most of those were relaxed by a learned potential and then loosely by DFT, which in a few left the potential's cell as it was.", "In our tests the cohesive energies of 22 transition metals missed by 0.4 eV per atom on average, and a compound carries its elements' errors in proportion.", "Without spin–orbit coupling, which lowers free atoms of Tl, Pb, Bi and Po, the cohesive energy is too high.", "The states at the Fermi level are averaged over about 0.1 eV.", "A label such as Sc1 counts that element's sites, in the structure's order.", "The formation energy is relative to hcp Sc (ferromagnetic in r²SCAN, unlike the real metal; the moments lower that metal by about 40 meV per Sc atom), ferromagnetic fcc Ni and rhombohedral Bi.", "Our list of phases has no other structure of this formula, so none was compared.", "r²SCAN can give a metal moments that are too large, or that the real one lacks, and can choose the wrong order."], "values": {"formation_energy_eV_per_atom": -0.548, "energy_above_hull_meV_per_atom": 9, "cohesive_energy_eV_per_atom": 4.26, "band_gap_eV": 0.0, "states_at_fermi_level_per_eV_per_atom": 0.65, "unenhanced_sommerfeld_coefficient_mJ_per_K2_per_mol_of_atoms": 1.53, "density_g_per_cm3": 6.02, "volume_Å3_per_atom": 22.87, "magnetic_order": "ferromagnetic", "kind_of_order_is_decided_in_this_method": true, "net_moment_μB_per_formula_unit": 4.25, "formation_energy_with_spin_orbit_eV_per_atom": -0.528, "band_gap_with_spin_orbit_eV": 0.0, "states_at_fermi_level_with_spin_orbit_per_eV_per_atom": 0.66, "dimensions_of_bonding": 3, "is_polar": false, "nearest_neighbours_Å": {"Sc–Ni": 2.66, "Sc–Bi": 3.08}, "neighbours": {"Sc1": "1 Ni at 3.05 Å, 4 Bi at 3.10 Å and 6 Sc (4 at 3.30 and 2 at 3.53 Å)", "Sc2": "2 Ni at 2.66 Å (94° apart), 2 Bi at 3.08 Å and 8 Sc (2 at 3.13, 4 at 3.30 and 2 at 3.53 Å)", "Ni": "9 Sc (6 at 2.66 and 3 at 3.05 Å) [tricapped trigonal prism]", "Bi": "9 Sc (3 at 3.08 and 6 at 3.10 Å)"}, "shortest_distances_of_other_pairs_Å": {"Ni–Ni": 3.9, "Bi–Bi": 3.9}, "lowest_mixture_of_other_formulas": [{"formula": "Sc2Bi", "space_group": "P4/nmm", "share_of_atoms": 0.6, "formation_energy_eV_per_atom": -0.66, "structure_is_by_analogy": true}, {"formula": "Sc12Ni5Bi", "space_group": "Immm", "share_of_atoms": 0.4, "formation_energy_eV_per_atom": -0.401, "structure_is_from": "Alexandria"}], "energy_above_that_mixture_meV_per_atom": 9}, "structure": {"cell": {"a": 7.802, "c": 3.904}, "sites": [["Sc", "3f", 0.3909, 0, 0], ["Sc", "3g", 0.7684, 0, 0.5], ["Ni", "1a", 0, 0, 0], ["Bi", "2d", "1/3", "2/3", 0.5]], "relaxed_in": "r²SCAN", "before_relaxation": {"source": "a calculated one from the Open Quantum Materials Database", "space_group": "P-62m", "cell": {"a": 7.853, "c": 3.861}, "sites": [["Sc", "3f", 0.3855, 0, 0], ["Sc", "3g", 0.7658, 0, 0.5], ["Ni", "1a", 0, 0, 0], ["Bi", "2d", "1/3", "2/3", 0.5]]}}, "notes_on_the_results": {"notes": ["The relaxed crystal is itself among the listed phases, one from OQMD."]}, "run_times": {"relaxation_and_ground_state": ["The learned potential PET-OMat, first guess at the structure, which DFT may not use (9 atoms): 8 s on 4 vCPUs (AMD EPYC).", "Our DFT code, r²SCAN single point, 9 runs (9 atoms): from 13 s (250 k-points, light settings) to 48 s (250 k-points, spin-polarised, light settings) on 4 vCPUs (AMD EPYC), summing to 4.8 min.", "Our DFT code, r²SCAN single point, 8 runs (spin-polarised): from 17 s (18 atoms, 5×5×5 k-mesh, light settings) to 89 s (18 atoms, 312 k-points) on 16 vCPUs (AMD EPYC), summing to 5.0 min.", "Our DFT code, r²SCAN relaxation, 3 runs (spin-polarised, 5 steps): from 25 s (9 atoms, 250 k-points) to 54 s (18 atoms, 120 k-points) on 16 vCPUs (AMD EPYC), summing to 2.2 min.", "Our DFT code, r²SCAN single point with band energies (9 atoms, 624 k-points, bands at 128 k-points, spin-polarised): 33 s on 16 vCPUs (AMD EPYC).", "Our DFT code, r²SCAN single point with density of states (9 atoms, 128 k-points, 1,024-point k-mesh for the density of states, spin-polarised): 21 s on 16 vCPUs (AMD EPYC).", "Our DFT code, r²SCAN+SOC single point with density of states (9 atoms, 128 k-points, 1,024-point k-mesh for the density of states): 49 s on 16 vCPUs (AMD EPYC).", "Together these used 2.7 vCPU-hours."]}}